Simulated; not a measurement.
{"material": "Ti(0001) on NaF(110) (rock salt structure)", "family": "metal films on oxides and halides", "design": {"metal": "Ti(0001)", "substrate": "NaF(110)"}, "interface": "Ti(0001) on NaF(110) (rock salt structure)", "metal_structure": "hcp", "model": "A clean film on a clean face, at 0 K. It is strained to a common cell with at least six of its atoms to a layer, and never to a smaller one or a multiple of that, even where the two lattices match, so it usually meets the face at many different sites. The work of adhesion is the work to part them, or twice the metal's surface energy if that is less. The contact angle follows from it by the Young–Dupré equation.", "method": "r²SCAN+rVV10 with PAW at 450 eV, in the DFT code. The learned potential PET-MAD searched for the face's reconstruction and the film's placing, and DFT relaxed the lowest that it found, with the ceramic's lower half held and the film's outer layers rigid. There is no dipole correction. Each material's crystal and surface energy, and an insulator's band edges, were calculated once beforehand, and aren't among this design's timed runs.", "check_against_measurements": {"summary": "The work of adhesion was compared with published wetting, mostly read at second hand (Harding 1970, Ogino 1973, Li 1992, Gladkikh 2015, and others). Nearly all is of liquid drops, whose works were divided by 0.78, the median ratio of the liquids' measured tensions to the calculated surface energies. On 46 pairs, changes were 0.73 J/m² off, against 0.84 for predicting none, but changes of substrate alone were no better than predicting none, and Fe, Co and Ni on silica came out about 1 J/m² too low. So the least change is supported only for a change of metal. A single contact angle, fitted to all pairs, does better, at 0.60. Pairs that reacted in the laboratory were left out, though some are allowed here, such as Ti on MgO. The angle was not scored, and the height and the barrier are unchecked. Three pairs that were found later, on Y₂O₃ and BaTiO₃, were missed by 0.4 to 0.6 J/m², and leave those figures nearly as they are. Only 16 of the listed crystals were compared, so the rest are unchecked, as are films of Sb, Bi and compounds.", "properties": {"work of adhesion": {"bar": "missed, with an error in a change of 0.73 J/m² where at most 0.45 was allowed, and 73% of signs right where 80% were needed", "least_change_taken_as_resolved": "0.8 J/m²"}}, "failed": {"a work of adhesion's change between two substrates": "an error in a change of 0.68 J/m², against a bar of 0.45 and 0.60 for predicting no change"}}, "caution": "Some of these results are doubtful; see the notes after them.", "work_of_adhesion_J_per_m2": 1.36, "work_to_part_J_per_m2": 1.36, "work_to_part_before_sides_relax_J_per_m2": 1.83, "work_to_part_by_PET_MAD_J_per_m2": 1.52, "given_back_as_sides_relax_J_per_m2": {"film": 0.42, "ceramic": 0.04}, "contact_angle_degrees": 116, "metal_surface_energy_J_per_m2": 2.4, "ceramic_surface_energy_mean_of_both_faces_J_per_m2": 0.83, "first_layer_above_highest_ceramic_atom_angstrom": 2.31, "first_layer_to_nearest_ceramic_atom": {"Ti–F": {"least_angstrom": 2.04, "mean_angstrom": 2.98, "film_atoms": 10, "film_atoms_near_the_least": 5, "near_means_within_angstrom": 0.35}, "Ti–Na": {"least_angstrom": 3.14, "mean_angstrom": 3.25, "film_atoms": 10, "film_atoms_near_the_least": 10, "near_means_within_angstrom": 0.35}}, "in_the_top_angstrom_of_a_cell_of_the_bare_face": "1 F and 1 Na", "area_angstrom2": 73.9, "film_principal_strains": [0.0447, -0.0477], "angle_as_laid_between_film_shortest_in_plane_bond_and_face_shortest_repeat_degrees": 8.9, "k_mesh": [5, 2, 1], "electron_barrier_with_HSE06_edges_eV": 1.71, "ceramic_HSE06_gap_on_its_mesh_eV": 8.73, "barrier_range_over_the_middle_atoms_eV": 0.2, "barrier_definition": "The bulk's HSE06 conduction edge, lined up on the electrostatic potential at the slab's middle atoms, less the slab's r²SCAN+rVV10 Fermi level. The range is the span of those atoms' line-ups. That span is between single sites of a thin, relaxed slab, and isn't the mean's error. In 173 test designs the innermost atoms alone moved the mean by at most about 0.25 eV.", "bulk_HSE06_and_r2SCAN_edges_seconds_on_16_CPUs": 4, "structure_relaxed_by_PET_MAD": {"cell_angstrom": [[3.232, 4.571, 0.0], [-9.696, 9.141, 0.0], [0.0, 0.0, 28.663]], "elements": ["F", "F", "F", "F", "F", "Na", "Na", "Na", "Na", "Na", "F", "F", "F", "F", "F", "Na", "Na", "Na", "Na", "Na", "F", "F", "F", "F", "F", "Na", "Na", "Na", "Na", "Na", "F", "F", "F", "F", "F", "Na", "Na", "Na", "Na", "Na", "F", "F", "F", "F", "F", "Na", "Na", "Na", "Na", "Na", "F", "F", "F", "F", "F", "Na", "Na", "Na", "Na", "Na", "Ti", "Ti", "Ti", "Ti", "Ti", "Ti", "Ti", "Ti", "Ti", "Ti", "Ti", "Ti", "Ti", "Ti", "Ti", "Ti", "Ti", "Ti", "Ti", "Ti", "Ti", "Ti", "Ti", "Ti", "Ti", "Ti", "Ti", "Ti", "Ti", "Ti", "Ti", "Ti", "Ti", "Ti", "Ti", "Ti", "Ti", "Ti", "Ti", "Ti"], "positions_angstrom": [[-6.464, 11.424, 5.5], [-3.232, 6.853, 5.5], [-6.464, 6.853, 5.5], [-0.0, 2.282, 5.5], [-0.0, 6.853, 5.5], [-6.463, 9.138, 5.534], [-3.231, 4.568, 5.534], [-3.231, 9.138, 5.534], [-6.463, 13.709, 5.534], [0.001, 4.568, 5.534], [-4.847, 9.139, 7.065], [-1.615, 4.569, 7.065], [-1.615, 9.139, 7.065], [-8.079, 9.139, 7.065], [1.616, 4.569, 7.065], [-4.848, 11.424, 7.053], [-1.616, 6.854, 7.053], [-4.848, 6.854, 7.053], [-8.08, 11.424, 7.053], [-1.616, 2.283, 7.053], [-6.464, 11.427, 8.72], [-3.232, 6.856, 8.72], [-6.464, 6.856, 8.72], [0.0, 2.285, 8.72], [0.0, 6.856, 8.72], [-6.464, 9.141, 8.72], [-3.232, 4.571, 8.72], [-3.232, 9.141, 8.72], [0.0, 0.0, 8.72], [0.0, 4.571, 8.72], [-4.843, 9.151, 10.433], [-1.616, 4.577, 10.402], [-4.851, 4.583, 10.407], [-8.07, 9.142, 10.416], [1.62, 4.57, 10.406], [-4.846, 11.434, 10.292], [-1.618, 6.867, 10.28], [-4.849, 6.868, 10.29], [1.617, 2.282, 10.282], [-1.617, 2.288, 10.276], [-6.462, 11.429, 12.003], [-3.222, 6.876, 11.992], [-6.45, 6.875, 12.026], [-0.005, 2.296, 11.977], [-0.0, 6.864, 11.981], [-6.459, 9.151, 12.003], [-3.23, 4.584, 11.961], [-3.222, 9.164, 11.994], [3.229, 4.578, 11.968], [-0.003, 4.581, 11.959], [-4.8, 9.172, 13.803], [-1.611, 4.574, 13.662], [-1.584, 9.159, 13.649], [-8.104, 9.163, 13.655], [1.598, 4.591, 13.662], [-4.854, 11.426, 13.544], [-1.606, 6.856, 13.527], [-4.808, 6.899, 13.553], [1.596, 2.316, 13.517], [-1.618, 2.294, 13.515], [-4.784, 18.31, 15.697], [-6.459, 15.997, 16.491], [-9.719, 16.026, 16.5], [-8.121, 18.274, 15.693], [-11.203, 18.291, 15.665], [-14.376, 18.335, 15.858], [-9.648, 20.594, 16.528], [-12.872, 20.641, 16.471], [-14.746, 22.881, 15.674], [-12.942, 25.124, 16.497], [-6.574, 13.626, 18.235], [-4.91, 15.878, 18.646], [-8.097, 15.998, 18.631], [-6.459, 18.28, 18.214], [-9.512, 18.396, 18.284], [-12.452, 18.532, 18.193], [-11.189, 16.185, 18.671], [-11.171, 21.129, 18.61], [-13.281, 22.745, 18.168], [-14.558, 20.159, 18.584], [-5.662, 17.025, 20.85], [-7.277, 14.74, 20.85], [-10.186, 15.197, 20.85], [-8.57, 17.482, 20.85], [-11.479, 17.939, 20.85], [-14.388, 18.396, 20.85], [-9.863, 20.225, 20.85], [-12.772, 20.682, 20.85], [-15.68, 21.139, 20.85], [-14.064, 23.424, 20.85], [-7.385, 13.064, 23.163], [-5.769, 15.349, 23.163], [-8.678, 15.806, 23.163], [-7.062, 18.092, 23.163], [-9.971, 18.549, 23.163], [-12.879, 19.006, 23.163], [-11.587, 16.264, 23.163], [-11.264, 21.291, 23.163], [-14.172, 21.748, 23.163], [-15.788, 19.463, 23.163]]}, "structure_relaxed_by_DFT": {"cell_angstrom": [[3.232, 4.571, 0.0], [-9.696, 9.141, 0.0], [0.0, 0.0, 28.663]], "elements": ["F", "F", "F", "F", "F", "Na", "Na", "Na", "Na", "Na", "F", "F", "F", "F", "F", "Na", "Na", "Na", "Na", "Na", "F", "F", "F", "F", "F", "Na", "Na", "Na", "Na", "Na", "F", "F", "F", "F", "F", "Na", "Na", "Na", "Na", "Na", "F", "F", "F", "F", "F", "Na", "Na", "Na", "Na", "Na", "F", "F", "F", "F", "F", "Na", "Na", "Na", "Na", "Na", "Ti", "Ti", "Ti", "Ti", "Ti", "Ti", "Ti", "Ti", "Ti", "Ti", "Ti", "Ti", "Ti", "Ti", "Ti", "Ti", "Ti", "Ti", "Ti", "Ti", "Ti", "Ti", "Ti", "Ti", "Ti", "Ti", "Ti", "Ti", "Ti", "Ti", "Ti", "Ti", "Ti", "Ti", "Ti", "Ti", "Ti", "Ti", "Ti", "Ti"], "positions_angstrom": [[-6.464, 11.424, 5.5], [-3.232, 6.853, 5.5], [-6.464, 6.853, 5.5], [-0.0, 2.282, 5.5], [-0.0, 6.853, 5.5], [-6.463, 9.138, 5.534], [-3.231, 4.568, 5.534], [-3.231, 9.138, 5.534], [-6.463, 13.709, 5.534], [0.001, 4.568, 5.534], [-4.847, 9.139, 7.065], [-1.615, 4.569, 7.065], [-1.615, 9.139, 7.065], [-8.079, 9.139, 7.065], [1.616, 4.569, 7.065], [-4.848, 11.424, 7.053], [-1.616, 6.854, 7.053], [-4.848, 6.854, 7.053], [-8.08, 11.424, 7.053], [-1.616, 2.283, 7.053], [-6.464, 11.427, 8.72], [-3.232, 6.856, 8.72], [-6.464, 6.856, 8.72], [0.0, 2.285, 8.72], [0.0, 6.856, 8.72], [-6.464, 9.141, 8.72], [-3.232, 4.571, 8.72], [-3.232, 9.141, 8.72], [0.0, 0.0, 8.72], [0.0, 4.571, 8.72], [-4.844, 9.146, 10.388], [-1.62, 4.568, 10.361], [-4.854, 4.575, 10.363], [-8.072, 9.135, 10.376], [1.614, 4.563, 10.367], [-4.841, 11.427, 10.302], [-1.621, 6.858, 10.288], [-4.849, 6.862, 10.3], [1.62, 2.275, 10.292], [-1.619, 2.279, 10.287], [-6.458, 11.408, 11.924], [-3.233, 6.867, 11.912], [-6.448, 6.867, 11.946], [-0.006, 2.276, 11.906], [-0.011, 6.843, 11.908], [-6.444, 9.136, 12.022], [-3.241, 4.571, 11.953], [-3.224, 9.156, 12.003], [3.228, 4.553, 11.971], [-0.013, 4.559, 11.971], [-4.77, 9.162, 13.738], [-1.66, 4.543, 13.586], [-1.583, 9.154, 13.592], [-8.107, 9.125, 13.603], [1.595, 4.55, 13.595], [-4.847, 11.403, 13.494], [-1.629, 6.854, 13.469], [-4.811, 6.9, 13.514], [1.606, 2.272, 13.462], [-1.623, 2.252, 13.451], [-4.664, 18.255, 15.646], [-6.509, 16.046, 16.407], [-9.768, 15.883, 16.394], [-8.334, 18.23, 15.612], [-11.194, 18.292, 15.629], [-14.256, 18.348, 15.853], [-9.65, 20.564, 16.464], [-12.856, 20.695, 16.442], [-14.859, 22.829, 15.634], [-12.993, 25.052, 16.413], [-6.539, 13.611, 18.178], [-4.937, 15.895, 18.575], [-8.171, 15.947, 18.55], [-6.566, 18.241, 18.266], [-9.51, 18.352, 18.246], [-12.464, 18.556, 18.202], [-11.173, 16.16, 18.605], [-11.159, 21.141, 18.539], [-13.206, 22.784, 18.179], [-14.58, 20.206, 18.487], [-5.672, 17.046, 20.802], [-7.288, 14.761, 20.802], [-10.197, 15.218, 20.802], [-8.581, 17.503, 20.802], [-11.49, 17.96, 20.802], [-14.398, 18.417, 20.802], [-9.874, 20.246, 20.802], [-12.782, 20.702, 20.802], [-15.691, 21.16, 20.802], [-14.075, 23.445, 20.802], [-7.396, 13.085, 23.115], [-5.78, 15.37, 23.115], [-8.688, 15.827, 23.115], [-7.072, 18.112, 23.115], [-9.981, 18.57, 23.115], [-12.89, 19.027, 23.115], [-11.597, 16.284, 23.115], [-11.274, 21.312, 23.115], [-14.183, 21.769, 23.115], [-15.799, 19.484, 23.115]]}, "notes_on_the_results": {"warnings": ["The first layer's atoms have moved sideways against one another by 0.7 Å in rms, so that layer has turned or rearranged under the rest of the film, and the results are for that structure. In PET-MAD this placing takes 1.52 J/m² to part, against a median of 1.52 for all 16.", "The ceramic's top, from which the height is taken, is at its highest F, and 0.23 Å above the bare face's. Of the atoms in its outer 1 Å, 1 of 5 F has risen by 0.23 Å. The rest have kept their heights within 0.1 Å."]}, "run_times": ["search of a film's placings with PET-MAD (100 atoms): 99 s on 16 vCPUs (AMD EPYC).", "r²SCAN+rVV10 relaxation of a slab, 6 runs (40 to 100 atoms): 36 to 1,006 s each on 16 vCPUs (AMD EPYC, Intel Xeon).", "r²SCAN+rVV10 levels of a slab (100 atoms): 66 s on 16 vCPUs (AMD EPYC)."]}